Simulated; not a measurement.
{"formula": "HfCuAu", "space_group": "I4mm", "property": "orbital make-up of the electronic states", "method": {"name": "r²SCAN, with Löwdin's projections of the states", "program": "our DFT code", "known_error": "In our tests on 61 crystals, our DFT code and VASP agreed within 0.05 eV on a centre and 1 point on a share nine times in ten, but another choice of orbitals often changes a share by 10 to 60% of itself, and typically moves a centre by 0.1 eV, or by 0.3 for an early metal's d and 0.7 for a metal's p."}, "notes": ["Our DFT code projects the states on free atoms' orbitals, made orthogonal by Löwdin's method, and our own script averages over energy, so counts and shares are approximate.", "A shell's centre is the mean energy of the middle 80% of its filled states, over all its element's atoms, and its marks are the means around their 10% and 90% points. Its count includes its share of the bonds, so a formally empty shell has one too.", "Energies are from the Fermi level, and states are counted down to −12 eV, or −17 for Hf 5d. A shell may have gaps between its marks, so its centre is a mean and needn't be a level. Weight in a distant band can pull a mark far out, and the centre too.", "Densities of states are of both spins, and are converged to about 5%, except beside narrow peaks and in dips. Those at the Fermi level are averaged over about 0.1 eV, so beside a steep edge they take in its tail.", "The rest of the states lies in shells that aren't named, such as most elements' outer s, or in no orbital, as between the atoms. Most metals' empty p shells aren't projected on, so their neighbours' counts and shares take in part of that weight.", "These states are calculated without spin–orbit coupling, which would split Au 5d and Hf 5d."], "caution": "The crystal's structure or ground state is in some doubt; see the notes after the results.", "values": {"filled_shells": {"Hf 5d": {"electrons_per_atom": 3.3, "centre_eV": -3.15, "lower_mark_eV": -6.7, "upper_mark_eV": -0.5}, "Cu 3d": {"electrons_per_atom": 9.7, "centre_eV": -3.7, "lower_mark_eV": -4.9, "upper_mark_eV": -3.1}, "Au 5d": {"electrons_per_atom": 9.5, "centre_eV": -5.99, "lower_mark_eV": -6.9, "upper_mark_eV": -3.9}}, "states_at_the_fermi_level_per_eV_per_atom": 0.32, "mean_states_per_eV_per_atom_in_ranges_from_the_fermi_level": {"−1.5 to 0 eV": 0.33, "−0.3 to 0 eV": 0.26, "0 to 0.3 eV": 0.43, "0 to 1.5 eV": 0.68}, "shares_at_the_fermi_level_percent": {"Hf 5d": 69, "Cu 3d": 7, "Au 5d": 6, "the rest": 18}, "states_at_the_fermi_level_per_eV_per_atom_of_its_element": {"Hf 5d": 0.66, "Cu 3d": 0.066, "Au 5d": 0.057}}, "structure": {"cell": {"a": 3.411, "c": 8.601}, "sites": [["Hf", "2a", 0, 0, 0], ["Cu", "2a", 0, 0, 0.3333], ["Au", "2a", 0, 0, 0.6774]], "relaxed_in": "r²SCAN", "starting_structure": "a calculated one, made by putting other elements into a structure from the Materials Project or the Crystallography Open Database and relaxing it with the learned potential PET-OMat"}, "ground_state": {"method": "r²SCAN", "program": "our DFT code", "energy_above_hull_meV_per_atom": 64, "magnetic_order": "ferromagnetic", "kind_of_order_is_decided_in_this_method": false}, "notes_on_the_results": {"notes": ["Within 1.5 eV of the Fermi level the density of states, per eV and atom and averaged over about 0.1 eV, is highest (0.91) at +1.30 eV. Within 1.5 eV of the Fermi level it is lowest (0.26) at −0.20 eV.", "The remaining notes are on the crystal's structure and ground state.", "The magnetic order is undecided, since a rougher run with opposed spins, which are slight within the atomic spheres, ended near or below parallel spins and wasn't followed up. DFT often gives a metal weak moments that the real one lacks, so this one's may not be real."]}, "run_times": {"this_property": ["Our DFT code, r²SCAN single point with density of states (3 atoms, 11×11×11 k-mesh, 21×21×21 k-mesh for the density of states, spin-polarised): 36 s on 16 vCPUs (AMD EPYC)."]}}